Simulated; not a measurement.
{"formula": "IrAuB", "space_group": "Fddd", "property": "orbital make-up of the electronic states", "method": {"name": "r²SCAN, with Löwdin's projections of the states", "program": "our DFT code", "known_error": "In our tests on 61 crystals, our DFT code and VASP agreed within 0.05 eV on a centre and 1 point on a share nine times in ten, but another choice of orbitals often changes a share by 10 to 60% of itself, and typically moves a centre by 0.1 eV, or by 0.3 for an early metal's d and 0.7 for a metal's p."}, "notes": ["Our DFT code projects the states on free atoms' orbitals, made orthogonal by Löwdin's method, and our own script averages over energy, so counts and shares are approximate.", "A shell's centre is the mean energy of the middle 80% of its filled states, over all its element's atoms, and its marks are the means around their 10% and 90% points. Its count includes its share of the bonds, so a formally empty shell has one too.", "Energies are from the Fermi level, and states are counted down to −12 eV, or −17 for B 2p. A shell may have gaps between its marks, so its centre is a mean and needn't be a level. Weight in a distant band can pull a mark far out, and the centre too.", "Densities of states are of both spins, and are converged to about 5%, except beside narrow peaks and in dips. Those at the Fermi level are averaged over about 0.1 eV, so beside a steep edge they take in its tail.", "The rest of the states lies in shells that aren't named, such as most elements' outer s, or in no orbital, as between the atoms. Most metals' empty p shells aren't projected on, so their neighbours' counts and shares take in part of that weight.", "These states are calculated without spin–orbit coupling, which would split Au 5d and Ir 5d."], "values": {"filled_shells": {"Ir 5d": {"electrons_per_atom": 7.9, "centre_eV": -3.9, "lower_mark_eV": -7.3, "upper_mark_eV": -1.4}, "Au 5d": {"electrons_per_atom": 9.6, "centre_eV": -4.78, "lower_mark_eV": -6.9, "upper_mark_eV": -2.5}, "B 2p": {"electrons_per_atom": 2.6, "centre_eV": -5.34, "lower_mark_eV": -8.0, "upper_mark_eV": -1.9}}, "states_at_the_fermi_level_per_eV_per_atom": 0.18, "mean_states_per_eV_per_atom_in_ranges_from_the_fermi_level": {"−1.5 to 0 eV": 0.33, "−0.3 to 0 eV": 0.23, "0 to 0.3 eV": 0.19, "0 to 1.5 eV": 0.24}, "shares_at_the_fermi_level_percent": {"Ir 5d": 48, "B 2p": 23, "Au 5d": 10, "the rest": 19}, "states_at_the_fermi_level_per_eV_per_atom_of_its_element": {"Ir 5d": 0.26, "Au 5d": 0.057, "B 2p": 0.13}}, "structure": {"origin_choice": 2, "cell": {"a": 6.706, "b": 9.273, "c": 10.244}, "sites": [["Ir", "16g", 0.125, 0.125, 0.4901], ["Au", "16c", 0, 0, 0], ["B", "16f", 0.125, 0.4473, 0.125]], "relaxed_in": "r²SCAN", "starting_structure": "a calculated one from the Alexandria database"}, "ground_state": {"method": "r²SCAN", "program": "our DFT code", "energy_above_hull_meV_per_atom": 79, "magnetic_order": "none"}, "notes_on_the_results": {"notes": ["Within 1.5 eV of the Fermi level the density of states, per eV and atom and averaged over about 0.1 eV, is highest (0.64) at the lower end of that range. Within 1.5 eV of the Fermi level it is lowest (0.17) at +0.05 eV.", "The remaining notes are on the crystal's structure and ground state.", "The crystal's relaxation began in space group Fdd2 with 12 atoms in the primitive cell, and ended within 0.03 Å of the higher symmetry of space group Fddd."]}, "run_times": {"this_property": ["Our DFT code, r²SCAN single point with density of states (12 atoms, 8×8×8 k-mesh, 14×14×14 k-mesh for the density of states): 59 s on 16 vCPUs (AMD EPYC)."]}}